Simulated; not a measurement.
{"formula": "SrPb2Br6", "space_group": "R-3m", "property": "refractive index and optical absorption", "method": {"name": "r²SCAN+rVV10 by independent particles, moved to HSE06's gap, without excitons, local fields, phonons or spin–orbit coupling", "program": "dft", "known_error": "In our tests on 54 crystals with direct gaps over 1.2 eV, it missed the refractive index measured below the gap by 3% on average, while Abbe numbers were about a quarter too high, and absorption near the edge was often only half the measured."}, "notes": ["Local fields would lower the index and the absorption most for light polarised perpendicular to its layers. In our tests on four layered semiconductors, that index less the one within the layers was 0.2 to 0.6 too high, so a large birefringence may be half the real one, and a small one many times too small or of the wrong sign. If p, d or f levels of Pb form a band edge, spin–orbit coupling mixes them, which can brighten a weak or forbidden transition, though not one that parity forbids, and can shrink the spread between polarisations.", "The onsets share the error of HSE06's gap. In our tests on 56 compounds of Tl, Pb or Bi, HSE06 without spin–orbit coupling missed the measured gap by 0.5 eV on average, and was usually too wide.", "If this is a halide perovskite, its gap with the coupling is far too narrow: in our tests by 0.5 eV with germanium, and in static cubic cells by 1.1 to 2.1 with tin and 1.5 with lead.", "The remaining notes are on the crystal's structure and ground state.", "Without spin–orbit coupling, the gap in r²SCAN+rVV10 of a halide of Tl or Pb is typically about 10% too narrow.", "With spin–orbit coupling a gap in r²SCAN+rVV10 is usually too narrow, so it needn't be nearer the real one than the gap without."], "caution": "Some of these results are doubtful; see the notes after them.", "structure": {"cell": {"a": 4.469, "c": 55.456}, "sites": [["Sr", "3a", 0, 0, 0], ["Pb", "6c", 0, 0, 0.4444], ["Br", "6c", 0, 0, 0.0818], ["Br", "6c", 0, 0, 0.1929], ["Br", "6c", 0, 0, 0.3045]], "relaxed_in": "r²SCAN+rVV10", "starting_structure": "a calculated one, made by putting other elements into a structure from the Materials Project or the Crystallography Open Database and relaxing it with the learned potential PET-OMat"}, "values": {"refractive_index_at_long_wavelengths": 2.04, "electronic_permittivity": 4.17, "refractive_index_at_589_nm": 2.12, "refractive_index_at_589_nm_by_polarisation": {"across c": 2.16, "along c": 2.06}, "birefringence_at_long_wavelengths": 0.085, "birefringence_at_589_nm": 0.098, "abbe_number": 18, "onset_of_direct_absorption_at_1_per_μm_eV": 3.89, "onset_above_band_gap_eV": 0.55, "onset_of_direct_absorption_at_10_per_μm_eV": 4.52, "direct_absorption_at_589_nm_per_μm": 0, "efficiency_of_an_ideal_solar_cell_0.5_μm_thick_by_direct_absorption_percent": 0.5}, "ground_state": {"method": "r²SCAN+rVV10", "program": "dft", "energy_above_hull_meV_per_atom": 49, "magnetic_order": "none"}, "notes_on_the_results": {"notes": ["Every transition is moved up by 0.54 eV, which makes the least direct gap 3.54 eV, as in HSE06. The band gap in HSE06 is 3.33 eV, and without phonons nothing is absorbed between the two.", "The transition across r²SCAN+rVV10's least direct gap, at Γ, is weak: its Kane energy 2|p|²/m is 0.55 eV, as a mean over polarisations (0.00 across c and 1.7 along c). The first transition at that point whose mean Kane energy is 1 eV or more lies 1.01 eV higher.", "Direct absorption that is under 1 per μm, but can still matter in a thick piece, begins at the least direct gap of 3.54 eV.", "Some polarisation reaches 1 per μm at 3.58 eV, and at 4.09 eV all of them do, a spread of 0.51 eV. By axis, it is first reached at 4.09 eV across c and 3.58 eV along c.", "Up to 11 eV, the mean ε₂, smoothed by 0.1 eV, has peaks of 8.9 at 6.0 eV and 3.7 at 9.9 eV.", "Spin–orbit coupling, which is left out, narrows the least direct gap by 0.57 eV, and may move the onsets by as much. A solar cell's efficiency could be far from this one.", "The remaining notes are on the crystal's structure and ground state.", "Another structure of this formula, one from Alexandria in space group C2/m, lies 20 meV per atom below the crystal."]}, "run_times": {"this_property": ["HSE06 single point with band energies (9 atoms, 25 k-points, bands at 4 k-points): 21 s on 16 vCPUs (Intel Xeon).", "r²SCAN+rVV10 single point with independent-particle optics (9 atoms, 64 k-points, 100 bands, k·p interpolation between the k-points): 47 s on 4 vCPUs (Intel Xeon).", "r²SCAN+rVV10 single point with independent-particle optics (9 atoms, 64 k-points, 1 k-point for the optics, 28 empty bands): 23 s on 4 vCPUs (Intel Xeon).", "Together these used 10 vCPU-minutes."]}}